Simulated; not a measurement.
{"formula": "C11H15N3O6", "space_group": "P-1", "property": "band gap", "method": {"name": "HSE06, without phonons or spin–orbit coupling, but for the values that name the coupling", "program": "dft", "known_error": ""}, "notes": ["Coordinates of k are in the reciprocal axes of the conventional cell."], "values": {"band_gap_eV": 2.66, "gap_type": "direct", "valence_top_at": "zone-boundary point k = (0, 0.5, 0)", "conduction_bottom_at": "zone-boundary point k = (0, 0.5, 0)", "least_direct_gap_eV": 2.66, "band_gap_with_spin_orbit_eV": 2.65}, "structure": {"cell": {"a": 6.86, "b": 8.056, "c": 11.199, "alpha": 90.05, "beta": 85.92, "gamma": 80.09}, "sites": [["C", "2i", 0.0704, 0.29, 0.4232], ["C", "2i", 0.0789, 0.8077, 0.3911], ["C", "2i", 0.0772, 0.7792, 0.5134], ["C", "2i", 0.0709, 0.2402, 0.6705], ["C", "2i", 0.1782, 0.5974, 0.069], ["C", "2i", 0.2221, 0.3322, 0.4853], ["C", "2i", 0.2213, 0.3102, 0.6092], ["C", "2i", 0.3314, 0.6806, 0.0871], ["C", "2i", 0.3556, 0.3939, 0.8064], ["C", "2i", 0.3837, 0.3658, 0.6712], ["C", "2i", 0.3893, 0.4273, 0.1634], ["H", "2i", 0.0646, 0.31, 0.328], ["H", "2i", 0.0452, 0.641, 0.0241], ["H", "2i", 0.0707, 0.2197, 0.7658], ["H", "2i", 0.1082, 0.9539, 0.8773], ["H", "2i", 0.1432, 0.2396, 0.1233], ["H", "2i", 0.1977, 0.8609, 0.3456], ["H", "2i", 0.1921, 0.0444, 0.9808], ["H", "2i", 0.2384, 0.0708, 0.1804], ["H", "2i", 0.2339, 0.4999, 0.8251], ["H", "2i", 0.3389, 0.388, 0.4397], ["H", "2i", 0.3134, 0.2839, 0.8511], ["H", "2i", 0.3592, 0.8035, 0.0612], ["H", "2i", 0.4296, 0.9973, 0.7968], ["H", "2i", 0.4661, 0.319, 0.2078], ["H", "2i", 0.4807, 0.0268, 0.3344], ["O", "2i", 0.1332, 0.118, 0.1287], ["O", "2i", 0.2204, 0.0062, 0.897], ["O", "2i", 0.2631, 0.7577, 0.6776], ["O", "2i", 0.3434, 0.9158, 0.5327], ["O", "2i", 0.4521, 0.9918, 0.2556], ["O", "2i", 0.4689, 0.6037, 0.3848], ["N", "2i", 0.2156, 0.4387, 0.1172], ["N", "2i", 0.2391, 0.8203, 0.5786], ["N", "2i", 0.4657, 0.5701, 0.1464]], "relaxed_in": "r²SCAN+rVV10", "starting_structure": "a measured one from the Crystallography Open Database"}, "ground_state": {"method": "r²SCAN+rVV10", "program": "dft", "energy_above_hull_meV_per_atom": 281, "band_gap_eV": 1.78, "magnetic_order": "none"}, "notes_on_the_results": {"notes": ["The valence bands are as high at Γ, to within 0.01 eV.", "The conduction bands are as low at a point near k = (−0.07, 0.31, 0.43), to within 0.01 eV.", "The gap with spin–orbit coupling is HSE06's, less the 0.01 eV that the coupling takes from the gap in r²SCAN on this structure.", "The remaining notes are on the crystal's structure and ground state.", "Its volume ends 10% smaller than in the measured structure from which it began. The calculation leaves out thermal and zero-point expansion."]}, "run_times": {"this_property": ["HSE06 single point with band energies (70 atoms, 18 k-points, bands at 7 k-points): 38 s on 32 vCPUs (Intel Xeon).", "r²SCAN single point, 2 runs (70 atoms): 15 s (18 k-points) and 25 s (72 k-points) on 16 vCPUs (Intel Xeon).", "r²SCAN single point with band energies, 2 runs (70 atoms, 18 k-points): 31 s (bands at 52 k-points) and 41 s (bands at 95 k-points) on 16 vCPUs (Intel Xeon).", "r²SCAN+SOC single point with band energies (70 atoms, 18 k-points, with a search for the band edges over many further k-points): 29 s on 16 vCPUs (AMD EPYC).", "Together these used 58 vCPU-minutes.", "Of these, the runs added for a study of the band edges with spin–orbit coupling (methods run: r²SCAN, r²SCAN+SOC) used 38 vCPU-minutes.", "A calculation may also rest on runs that weren't added for it."]}}